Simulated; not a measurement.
{"property": "binding of a point defect to a dislocation", "host": "SiC", "host_structure": "zinc-blende", "dislocation": "30° Shockley partial", "burgers_vector": "1/6⟨112⟩, 1.78 Å long", "line": "⟨110⟩", "glide_plane": "{111}", "core": "C core", "form": "glide set, with its core atoms paired along the line", "defect": "Cu in place of Si", "series": ["Substitutes for Si, and its vacancy, at the 30° Shockley partial (C core) in 3C-SiC, by defect", "Cu in place of Si at the dislocations of 3C-SiC, by dislocation"], "definition": "The defect's energy in the perfect crystal less that at its best place found at the core, each over the same cell without it, so that a positive value means attraction. The defect is defined by the atoms added and removed, and may take any shape. The main value has the Fermi level at the middle of each method's own gap, and on each side the charge that HSE06 makes stable there, among those found. The cores' own bands keep their filling.", "cell": "A periodic cell of 576 atoms, 12.3 Å long along the line, has two straight dislocations of opposite sign, joined by a ribbon of intrinsic stacking fault. Each lies 15 Å from the nearest other, and the cell was strained to cancel its mean stress, except along the line. The two cores are chemically unlike. One dislocation takes the defect.", "method": "Plane-wave PAW DFT in our DFT code, at 0 K, with no vibrations or spin–orbit coupling. Every run has a cutoff of 330 eV (the middle of its fade, and below the program's default for many elements) and Gaussian smearing of 0.01 eV. r²SCAN relaxed the structures, at its own lattice. The values in HSE06 and a dielectric-dependent r²SCAN hybrid (15.3% exact exchange, which is 1/ε∞ in r²SCAN) are single points on those. Each supercell's energy follows our DFT code's search for lower electronic states, magnetic ones included. The reference is a perfect supercell of 576 atoms with the same length along the line. Forces are under 0.02 eV/Å, at the k-point (¼, ¼, ¼). Charged cells have Kumagai and Oba's correction, with r²SCAN's static permittivity (a mean of 9.8), and the two cells are aligned by the potential at the atoms farthest from the cores. A charge counts only where our own test finds its carriers bound to the defect, and not spread through the cell or along a core. A carrier that only a hybrid's own relaxation would trap is missed.", "search": "At the core the learned potential PET-MAD made 67 relaxations, from unlike sites and from random leaps. At each charge of the main search another learned potential relaxed 47 starts. DFT relaxed 16 structures: the lowest of those and some sites picked for their strain or bonding, and at other charges its own lowest and some with a bond opened. The perfect crystal was searched likewise, with 9 in DFT.", "known_errors": "This kind of calculation missed its small check against measurements. In Si, r²SCAN binds neutral O 44% and neutral B 90% more strongly than measured, and neutral Au 53% more weakly, though measurements average over sites. A weaker check of sites, mostly against images of nitride alloys, passed with 9 of 10: in eight cases in GaN, AlN and diamond (four from one experiment) r²SCAN puts the solute on the observed side of the core, as its size alone would, and in GaN it picks the dislocation that gathers more Al, but not the one that gathers more Mg. Binding energies in other hosts, and the charge levels, are unchecked. In 15 repeats, a cell with 1.8 times the atoms changed r²SCAN's binding by 0.025 eV (3%) on average, and by up to 0.08 eV (20%) for a charged dopant in GaAs. In 5, a longer line changed it by 0.016 eV (1%) on average. In 29 random cases, two searches from different seeds, one twice as wide and neither with exchanges of atoms, gave main values within 0.05 eV in 25. For a vacancy and an interstitial in SiC they differed by 0.6 and 0.7 eV (19 and 66%). In 6 cases the energy at some charge differed by over 0.1 eV, so the other charges and the levels are less sure. On 67 bindings in 14 semiconductors, r²SCAN in VASP differed by 0.024 eV (2%) on average, and at most by 0.18 eV (43%), for Cu in InP. That leaves out five in which VASP ended in another spin state, and those in which it gave no value. In 58 tests of r²SCAN, PBEsol and RPBE on small cells, these settings gave forces within 0.5% of those at 600 eV with the default cores.", "charge": {"at_the_core": 0, "in_the_perfect_crystal": 0}, "binding_energy_eV": {"r²SCAN": 1.59, "HSE06": 1.65, "dielectric-dependent r²SCAN hybrid": 1.56}, "agreement": "All find attraction. They span 0.09 eV, or 6% of their mean size.", "by_charge": {"+3": {"r²SCAN at the core": "not calculated", "r²SCAN in the perfect crystal": "leaves holes in a band"}, "+2": {"r²SCAN at the core": "not calculated", "r²SCAN in the perfect crystal": "4 C at 1.98–2.00 Å, 1.0 μB, and metastable, as freeing carriers to a band gains 0.16 eV"}, "+1": {"r²SCAN at the core": "4 C at 1.95–2.07 Å, 0.0 μB, but not stable while the clean core is neutral, so the core itself may hold these carriers", "r²SCAN in the perfect crystal": "4 C at 1.99–2.01 Å, 2.0 μB"}, "0": {"r²SCAN at the core": "4 C at 2.01–2.06 Å, 1.0 μB", "r²SCAN in the perfect crystal": "4 C at 2.00–2.01 Å, 3.0 μB", "binding_eV": {"r²SCAN": 1.59, "HSE06": 1.65}}, "−1": {"r²SCAN at the core": "4 C at 2.00–2.06 Å, 0.0 μB", "r²SCAN in the perfect crystal": "4 C at 2.01 Å, 2.0 μB", "binding_eV": {"r²SCAN": 1.82, "HSE06": 1.9}}, "−2": {"r²SCAN at the core": "4 C at 2.03–2.10 Å, 1.0 μB, but not stable while the clean core is neutral, so the core itself may hold these carriers", "r²SCAN in the perfect crystal": "4 C at 2.02 Å, 1.0 μB"}, "−3": {"r²SCAN at the core": "not calculated", "r²SCAN in the perfect crystal": "4 C at 2.03 Å, 0.0 μB, and metastable, as freeing carriers to a band gains 0.52 eV"}}, "charge_levels": {"about": "Transitions between the charges that count, in eV above the perfect crystal's valence edge, so with no shallow, hydrogen-like ones. HSE06 has only the charges that r²SCAN makes stable, or nearly so, in or near its gap, at the core or in the crystal. The core's are given only within the window in which the clean core stays neutral, as judged by the clean array's bands and by opening a bond to trap two carriers.", "r²SCAN": {"crystal's_gap": 1.72, "in_the_perfect_crystal": {"+1/0": 0.08, "0/−1": 1.1, "−1/−2": 1.68}, "window": [0.49, 1.72], "at_the_core": {"0/−1": 0.86}, "binding_eV_with_the_Fermi_level_at_the_window's_ends": [1.59, 1.78]}, "HSE06": {"crystal's_gap": 2.23, "in_the_perfect_crystal": {"+1/0": 0.16, "0/−1": 1.39, "−1/−2": 1.93}, "window": [0.53, 2.23], "at_the_core": {"0/−1": 1.14}, "binding_eV_with_the_Fermi_level_at_the_window's_ends": [1.65, 1.59]}}, "by_place": {"about": "r²SCAN's binding at each unlike place that it relaxed, with the charge −1 there and in the perfect crystal.", "columns": ["x from the core's middle (Å)", "y", "the clean site's volume (% over the crystal's)", "nearest atoms", "binding (eV)"], "rows": [[1.4, 0.2, 10.7, "4 C at 2.00–2.06 Å, with 0 μB, for 2 in the crystal", 1.82], [-1.7, 0.2, 10.6, "4 C at 2.02–2.05 Å, with 0 μB, for 2 in the crystal", 1.64], [-0.1, -2.2, 0.4, "4 C at 1.98–2.04 Å", 0.65], [1.5, 0.3, -0.3, "4 C at 1.98–2.05 Å", 0.41], [-6.4, -7.2, 0.1, "4 C at 1.99–2.04 Å", 0.06, "between the dislocations"], [0.7, -4.9, -3.4, "4 C at 1.95–2.00 Å", -0.05]]}, "structures_in_r²SCAN": {"about": "Of the main states. Atoms are given in Å from the guest, with z along the line, and at the core y normal to {111}. The crystal's nearest neighbours are 1.89 Å apart. A Löwdin charge depends on its basis, and suits only a comparison of the two places.", "clean_core": {"period_ang": 6.16, "in_6.16_ang_of_line": {"rings_of_3_4_5_or_7_atoms": {"5": 3}, "atoms_without_their_four_usual_neighbours": {"C bonded to 1 C and 3 Si": 2}}, "shortest_and_longest_bonds_ang": {"Si–C": [1.81, 1.98], "C–C": [1.74, 1.74]}, "least_and_greatest_bond_angle_deg": [89, 128]}, "at_the_core": {"ang_from_the_core's_middle": 1.4, "side": "level with its middle", "clean_site's_Voronoi_volume_percent_over_the_crystal's": 10.7, "clean_site's_neighbours": {"C": 4}, "electron's_potential_energy_at_the_clean_site_over_the_far_atoms'_eV": -0.25, "nearest_atoms": "4 C at 2.01–2.06 Å", "ang_off_its_site": 0.09, "host_atoms_that_moved_over_0.3_bonds": 0, "Lowdin_charge_e": 1.07, "moment_added_to_the_cell_muB": 1.0, "guest's_Hirshfeld_moment_muB": 0.19, "atoms": ["Cu 0.00 0.00 0.00", "C 1.07 -0.67 1.56", "C 1.01 -0.50 -1.66", "C -1.54 -0.71 1.12", "C -0.14 2.00 -0.49", "Si -1.06 2.50 1.04", "Si -1.50 -2.49 0.36", "Si 0.11 0.03 2.96", "Si 1.09 -2.38 -1.45", "Si 2.75 0.08 1.36", "Si 1.67 2.57 -0.37", "Si -3.12 0.11 0.61", "Si 1.12 -2.52 1.63", "C -1.53 -0.74 2.73", "Si 2.75 0.11 -1.70", "Si 0.15 0.09 -3.23", "C -0.09 1.91 2.66", "C -0.68 -2.99 -1.31"]}, "in_the_perfect_crystal": {"nearest_atoms": "4 C at 2.00–2.01 Å", "ang_off_its_site": 0.0, "host_atoms_that_moved_over_0.3_bonds": 0, "Lowdin_charge_e": 1.11, "moment_added_to_the_cell_muB": 3.0, "guest's_Hirshfeld_moment_muB": 0.74, "relaxation_volume_from_the_cell's_pressure_ang3": 3.1, "atoms": ["Cu 0.00 0.00 0.00", "C 0.95 -0.67 1.64", "C 0.95 -0.67 -1.64", "C -1.89 -0.67 0.00", "C 0.00 2.01 0.00", "Si -0.01 0.00 3.09", "Si -0.01 0.00 -3.09", "Si 2.68 0.00 1.54", "Si 1.79 2.52 0.00", "Si 0.89 -2.53 1.54", "Si -1.78 -2.53 0.00", "Si 2.68 0.00 -1.54", "Si 0.89 -2.53 -1.54", "Si -0.90 2.52 1.55", "Si -2.67 0.00 1.55", "Si -0.90 2.52 -1.55", "Si -2.67 0.00 -1.55"]}}, "run_times": ["r²SCAN relaxation of the host alone in the dipole's cell, with a search for lower electronic states, in our DFT code (576 atoms): 290 s on 16 vCPUs (AMD EPYC).", "a search of a defect's sites and shapes, with the learned potential PET-MAD, 2 runs (576 atoms): 190 to 237 s each on 16 vCPUs (AMD EPYC, Intel Xeon).", "r²SCAN relaxation of the defect in the dipole's cell, with a search for lower electronic states, in our DFT code, 16 runs (576 atoms): 30 to 199 s each on one H100.", "relaxations with a learned potential, and not DFT, 11 runs (576 atoms): 5 to 10 s each on one shared H100.", "HSE06 single point of the defect in the dipole's cell, with a search for lower electronic states, in our DFT code, 3 runs (576 atoms): 40 to 43 s each on one H100.", "HSE06 single point of the host alone in the dipole's cell, with a search for lower electronic states, in our DFT code (576 atoms): 27 s on one H200.", "r²SCAN relaxation of carriers that the clean core traps, in the dipole's cell, with a search for lower electronic states, in our DFT code, 2 runs (576 atoms): 24 to 25 s each on one H100.", "HSE06 single point of carriers that the clean core traps, in the dipole's cell, with a search for lower electronic states, in our DFT code (576 atoms): 36 s on one H100.", "dielectric-dependent r²SCAN hybrid single point of the defect in the dipole's cell, with a search for lower electronic states, in our DFT code (576 atoms): 58 s on one H100.", "dielectric-dependent r²SCAN hybrid single point of the host alone in the dipole's cell, with a search for lower electronic states, in our DFT code (576 atoms): 38 s on one H200.", "r²SCAN relaxation of the host alone in the perfect supercell, with a search for lower electronic states, in our DFT code (576 atoms): 245 s on 16 vCPUs (AMD EPYC).", "r²SCAN relaxation of the defect in the perfect supercell, with a search for lower electronic states, in our DFT code, 9 runs (576 atoms): 33 to 216 s each on one H100.", "HSE06 single point of the defect in the perfect supercell, with a search for lower electronic states, in our DFT code, 5 runs (576 atoms): 35 to 96 s each on one H100.", "HSE06 single point of the host alone in the perfect supercell, with a search for lower electronic states, in our DFT code (576 atoms): 29 s on one H200.", "dielectric-dependent r²SCAN hybrid single point of the defect in the perfect supercell, with a search for lower electronic states, in our DFT code (576 atoms): 46 s on one H100.", "dielectric-dependent r²SCAN hybrid single point of the host alone in the perfect supercell, with a search for lower electronic states, in our DFT code (576 atoms): 36 s on one H200."]}